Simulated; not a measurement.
{"formula": "NaGa2PaCl8", "space_group": "P2/m", "property": "electric field gradients and quadrupole couplings", "method": {"name": "r²SCAN+rVV10", "program": "dft", "known_error": "In our tests on 74 crystals, 83 quadrupole couplings of various elements lay typically 10% from the measured ones, and within 25% four times in five, though small ones can be far off."}, "notes": ["The gradients are for atoms at rest. Vzz is the tensor's principal value of largest size. A coupling is the size of eQVzz/h, for the isotope's tabulated quadrupole moment Q (Stone, IAEA, INDC(NDS)-0833, 2021). A site's number counts its element's sites in the structure's order. The gradients are calculated with harder PAW data than usual, which can change the gradients at elements other than Pa by about a tenth.", "Spin–orbit coupling is left out, which can move the gradients at and beside Pa. In our tests it moved some heavy elements' by next to nothing, and Bi's in Bi₂Se₃ by over half.", "The remaining notes are on the crystal's structure and ground state.", "Few compounds of Pa have been made, so a missing competing phase is likelier than usual.", "Where empty 5f levels set the gap, that in r²SCAN+rVV10 can be far narrower than a hybrid functional's, and we haven't tested it against measurement.", "With spin–orbit coupling a gap in r²SCAN+rVV10 is usually too narrow, so it needn't be nearer the real one than the gap without."], "structure": {"cell": {"a": 6.458, "b": 8.284, "c": 6.773, "beta": 94.67}, "sites": [["Na", "1a", 0, 0, 0], ["Ga", "2l", 0.5, 0.2242, 0.5], ["Pa", "1b", 0, 0.5, 0], ["Cl", "2m", 0.358, 0, 0.2576], ["Cl", "2n", 0.3492, 0.5, 0.1936], ["Cl", "4o", 0.1207, 0.2751, 0.7719]], "relaxed_in": "r²SCAN+rVV10", "starting_structure": "a calculated one from the Alexandria database"}, "values": {"sites": {"Na": {"Vzz_1e21_V_per_m2": -0.69, "asymmetry": 0.63, "isotope": "23Na", "quadrupole_coupling_size_MHz": 1.75, "highest_NQR_line_MHz": 0.929}, "Ga": {"Vzz_1e21_V_per_m2": 6.7, "asymmetry": 0.51, "isotope": "69Ga", "quadrupole_coupling_size_MHz": 27.7, "highest_NQR_line_MHz": 14.4}, "Pa": {"Vzz_1e21_V_per_m2": 11.6, "asymmetry": 0.74, "Vzz_axis": "at 87° to its shortest bond (to Cl)"}, "Cl1": {"Vzz_1e21_V_per_m2": -5.29, "asymmetry": 0.48, "isotope": "35Cl", "quadrupole_coupling_size_MHz": 10.5, "highest_NQR_line_MHz": 5.42}, "Cl2": {"Vzz_1e21_V_per_m2": 3.49, "asymmetry": 0.43, "isotope": "35Cl", "quadrupole_coupling_size_MHz": 6.9, "highest_NQR_line_MHz": 3.55}, "Cl3": {"Vzz_1e21_V_per_m2": 4.44, "asymmetry": 0.74, "isotope": "35Cl", "quadrupole_coupling_size_MHz": 8.76, "highest_NQR_line_MHz": 4.76}}}, "ground_state": {"method": "r²SCAN+rVV10", "program": "dft", "energy_above_hull_meV_per_atom": 137, "magnetic_order": "none"}, "run_times": {"this_property": ["r²SCAN+rVV10 single point with electric field gradients (12 atoms, 108 k-points, 800 eV cutoff): 75 s on 16 vCPUs (Intel Xeon)."]}}